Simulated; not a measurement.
{"formula": "Mo3Se2S4", "space_group": "P-6m2", "property": "electric field gradients and quadrupole couplings", "method": {"name": "r²SCAN+rVV10", "program": "dft", "known_error": "In our tests on 74 crystals, 83 quadrupole couplings of various elements lay typically 10% from the measured ones, and within 25% four times in five, though small ones can be far off."}, "notes": ["The gradients are for atoms at rest. Vzz is the tensor's principal value of largest size. A coupling is the size of eQVzz/h, for the isotope's tabulated quadrupole moment Q (Stone, IAEA, INDC(NDS)-0833, 2021). A site's number counts its element's sites in the structure's order."], "caution": "The crystal's structure or ground state is in some doubt; see the notes after the results.", "structure": {"cell": {"a": 3.214, "c": 19.584}, "sites": [["Mo", "1a", 0, 0, 0], ["Mo", "2h", "1/3", "2/3", 0.3269], ["Se", "2h", "1/3", "2/3", 0.0863], ["S", "2g", 0, 0, 0.2481], ["S", "2g", 0, 0, 0.4057]], "relaxed_in": "r²SCAN+rVV10", "starting_structure": "a calculated one from the Alexandria database"}, "values": {"sites": {"Mo1": {"Vzz_1e21_V_per_m2": -5.57, "asymmetry": 0.0, "isotope": "95Mo", "quadrupole_coupling_size_MHz": 2.96, "highest_NQR_line_MHz": 0.889}, "Mo2": {"Vzz_1e21_V_per_m2": -8.18, "asymmetry": 0.0, "isotope": "95Mo", "quadrupole_coupling_size_MHz": 4.35, "highest_NQR_line_MHz": 1.31}, "Se": {"Vzz_1e21_V_per_m2": -9.74, "asymmetry": 0.0}, "S1": {"Vzz_1e21_V_per_m2": -5.65, "asymmetry": 0.0, "Vzz_axis": "along c", "isotope": "33S", "quadrupole_coupling_size_MHz": 9.49, "highest_NQR_line_MHz": 4.74}, "S2": {"Vzz_1e21_V_per_m2": -5.92, "asymmetry": 0.0, "Vzz_axis": "along c", "isotope": "33S", "quadrupole_coupling_size_MHz": 9.94, "highest_NQR_line_MHz": 4.97}}}, "ground_state": {"method": "r²SCAN+rVV10", "program": "dft", "energy_above_hull_meV_per_atom": 20, "magnetic_order": "none"}, "notes_on_the_results": {"notes": ["By Löwdin's projections, S1's p orbital along the axis of Vzz holds 1.55 electrons, and the two across it 1.39 each on average; S2's p orbital along the axis of Vzz holds 1.56 electrons, and the two across it 1.38 each on average. These counts move charge from anions to cations, so they compare only between sites with like neighbours, and to about 0.03 electron. In our tests an imbalance of under 0.2 electron followed the gradient poorly.", "The remaining notes are on the crystal's structure and ground state.", "At its size, the gap in r²SCAN+rVV10 is typically 20 to 40% too narrow, by our tests, and can be under half the real one."]}, "run_times": {"this_property": ["r²SCAN+rVV10 single point with electric field gradients (9 atoms, 288 k-points): 19 s on 4 vCPUs (AMD EPYC).", "r²SCAN+rVV10 single point (9 atoms, 288 k-points): 16 s on 4 vCPUs (AMD EPYC).", "Together these used 2.3 vCPU-minutes."]}}